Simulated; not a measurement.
{"formula": "C2H7O2N3", "space_group": "P-1", "property": "Bader charges", "method": {"name": "r²SCAN+rVV10, with Bader's analysis of the density", "program": "our DFT code", "known_error": "In our tests on over 100 crystals, our DFT code's and VASP's mean charges of an element differed by 0.01 e in the median, and by about 0.3 e at most, in perchlorates, where our DFT code's match a calculation with all the electrons."}, "notes": ["Sites are numbered by element in the order of the structure's list, and are given only where an element's atoms differ by 0.05 e or more.", "A Bader charge is not an oxidation state: in a salt it's usually smaller, and in an alloy it also counts how the atoms share the space.", "Our own script averages the atoms' charges, and gives any maximum of the density on a bond between two like atoms of a non-metal or metalloid to those atoms.", "The remaining notes are on the crystal's structure and ground state.", "In a crystal of molecules, the gap in r²SCAN+rVV10 was typically 35 to 45% narrower than by G₀W₀ in our tests."], "values": {"mean_charges_e": {"C": 0.33, "H": 0.25, "O": -0.63, "N": -0.39}, "charges_of_unlike_sites_e": {"C1": 0.3, "C2": 0.36, "H1": 0.49, "H2": 0.05, "H3": 0.09, "H4": 0.07, "H5": 0.06, "H6": 0.52, "H7": 0.5, "O1": -0.66, "O2": -0.6, "N1": -1.16, "N2": -0.57, "N3": 0.56}, "mean_basin_volumes_Å3": {"C": 7.4, "H": 4.2, "O": 15.4, "N": 10.2}}, "structure": {"cell": {"a": 4.235, "b": 6.258, "c": 8.407, "alpha": 106.53, "beta": 93.26, "gamma": 95.53}, "sites": [["C", "2i", 0.0546, 0.3334, 0.3093], ["C", "2i", 0.0997, 0.8782, 0.6607], ["H", "2i", 0.0077, 0.7803, 0.9493], ["H", "2i", 0.0764, 0.0077, 0.3476], ["H", "2i", 0.1117, 0.5422, 0.6844], ["H", "2i", 0.2006, 0.8342, 0.5399], ["H", "2i", 0.2557, 0.408, 0.4014], ["H", "2i", 0.2672, 0.4382, 0.1238], ["H", "2i", 0.3527, 0.1801, 0.1313], ["O", "2i", 0.3108, 0.7133, 0.098], ["O", "2i", 0.3968, 0.2602, 0.6724], ["N", "2i", 0.1765, 0.2871, 0.1421], ["N", "2i", 0.3446, 0.9854, 0.7954], ["N", "2i", 0.4719, 0.1767, 0.7868]], "relaxed_in": "r²SCAN+rVV10", "starting_structure": "a measured one from the Crystallography Open Database"}, "ground_state": {"method": "r²SCAN+rVV10", "program": "our DFT code", "energy_above_hull_meV_per_atom": 371, "magnetic_order": "none"}, "notes_on_the_results": {"notes": ["The remaining notes are on the crystal's structure and ground state.", "Its volume ends 5% smaller than in the measured structure from which it began. The calculation leaves out thermal and zero-point expansion."]}, "run_times": {"this_property": ["Our DFT code, r²SCAN+rVV10 single point with Bader charges (28 atoms, 192 k-points): 14 s on 16 vCPUs (AMD EPYC)."]}}